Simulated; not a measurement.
{"formula": "MgTiO3", "space_group": "Pnma", "property": "orbital make-up of the electronic states", "method": {"name": "r²SCAN, with Löwdin's projections of the states", "program": "our DFT code", "known_error": "In our tests on 61 crystals, our DFT code and VASP agreed within 0.05 eV on a centre and 1 point on a share nine times in ten, but another choice of orbitals often changes a share by 10 to 60% of itself, and typically moves a centre by 0.1 eV, or by 0.3 for an early metal's d and 0.7 for a metal's p."}, "notes": ["Our DFT code projects the states on free atoms' orbitals, made orthogonal by Löwdin's method, and our own script averages over energy, so counts and shares are approximate.", "A shell's centre is the mean energy of the middle 80% of its filled states, over all its element's atoms, and its marks are the means around their 10% and 90% points. Its count includes its share of the bonds, so a formally empty shell has one too.", "What a shell has below the lowest energy that is counted, as in the 2s bands of N, O and F, is left out, so its count can be short.", "Energies are from the valence-band top, and states are counted down to −12 eV. A shell may have gaps between its marks, so its centre is a mean and needn't be a level. Weight in a distant band can pull a mark far out, and the centre too.", "The shares of the highest filled and the lowest empty state are means over any states that are degenerate with them. Those within 0.3 eV can differ, since a flatter band nearby can outweigh that state.", "The rest of the states lies in shells that aren't named, such as most elements' outer s, or in no orbital, as between the atoms. Most metals' empty p shells aren't projected on, so their neighbours' counts and shares take in part of that weight.", "The remaining notes are on the crystal's structure and ground state.", "The gap in r²SCAN is typically 20 to 30% too narrow, by our tests."], "caution": "The crystal's structure or ground state is in some doubt; see the notes after the results.", "structure": {"cell": {"a": 5.272, "b": 7.402, "c": 5.039}, "sites": [["Mg", "4c", 0.0586, 0.25, 0.4874], ["Ti", "4a", 0, 0, 0], ["O", "4c", 0.4437, 0.25, 0.6256], ["O", "8d", 0.1887, 0.5663, 0.6837]], "relaxed_in": "r²SCAN", "starting_structure": "a calculated one from the Alexandria database"}, "values": {"filled_shells": {"Ti 3d": {"electrons_per_atom": 2.0, "centre_eV": -3.28, "lower_mark_eV": -4.6, "upper_mark_eV": -1.2}, "O 2p": {"electrons_per_atom": 5.1, "centre_eV": -2.27, "lower_mark_eV": -4.3, "upper_mark_eV": -0.6}}, "shares_within_0.3_eV_of_the_valence_band_top_percent": {"O 2p": 96, "Ti 3d": 2, "the rest": 1}, "shares_within_0.3_eV_of_the_conduction_band_bottom_percent": {"Ti 3d": 95, "O 2p": 4, "the rest": 1}, "shares_of_the_highest_filled_state_percent": {"O 2p": 99, "the rest": 1}, "shares_of_the_lowest_empty_state_percent": {"Ti 3d": 97, "O 2p": 2}}, "ground_state": {"method": "r²SCAN", "program": "our DFT code", "energy_above_hull_meV_per_atom": 81, "magnetic_order": "none"}, "notes_on_the_results": {"notes": ["The remaining notes are on the crystal's structure and ground state.", "The crystal lies 81 meV per atom above another structure of this formula, a measured one (COD 9003758) in space group R-3."]}, "run_times": {"this_property": ["Our DFT code, r²SCAN single point with density of states (20 atoms, 100 k-points, 968-point k-mesh for the density of states): 24 s on 16 vCPUs (AMD EPYC)."]}}